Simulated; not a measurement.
{"formula": "Li4UO5", "space_group": "I4/m", "property": "lattice thermal conductivity", "of": {"temperature_K": 600}, "method": {"name": "the phonons' Boltzmann equation with three-phonon, four-phonon and isotope scattering, and wave-like tunnelling between branches, on forces from r²SCAN", "program": "The DFT code, phono3py 4.13 and FourPhonon 1.3, with our own scripts for the force constants", "known_error": "In our tests near 300 K, some in PBEsol, crystals that were too anharmonic for this method or had imaginary modes came out at 0.3 to 4 times the measured value."}, "notes": ["The crystal is taken as perfectly ordered, and any mixing of its elements on one kind of site, as in a solid solution, would usually lower the conductivity, and greatly if their masses differ widely.", "An element's sites are numbered in the order in which the structure lists them.", "Wavevectors q are in the reciprocal axes of the conventional cell.", "The vibrations are calculated without spin–orbit coupling, which can shift them with such heavy atoms.", "The remaining notes are on the crystal's structure and ground state.", "Where empty 5f levels set the gap, that in r²SCAN can be far narrower than a hybrid functional's, and we haven't tested it against measurement.", "With spin–orbit coupling a gap in r²SCAN is usually too narrow, so it needn't be nearer the real one than the gap without."], "caution": "Some of these results are doubtful; see the notes after them.", "values": {"conductivity_W_per_m_K": null}, "structure": {"cell": {"a": 6.689, "c": 4.44}, "sites": [["Li", "8h", 0.1854, 0.4191, 0], ["U", "2a", 0, 0, 0], ["O", "2b", 0, 0, 0.5], ["O", "8h", 0.0868, 0.7112, 0]], "relaxed_in": "r²SCAN", "starting_structure": "a calculated one from the Materials Project"}, "ground_state": {"method": "r²SCAN", "program": "dft", "energy_above_hull_meV_per_atom": 0, "magnetic_order": "none"}, "notes_on_the_results": {"notes": ["The conductivity isn't settled, since at 600 K the calculated widths of its phonons are on average 29.8% of their frequencies, counting none as over 100%, and we trust this perturbation theory only up to 8%. Without four-phonon scattering, whose calculated rates are unsure once they are so high, the mean width would be 9.7%. The fitted force constants give no imaginary phonon.", "The solution itself came to 1.87 W/(m K), as a mean over directions. That and the figures below may be far off, and count as no values. In our tests, crystals that were too anharmonic mostly came out at 0.4 to 0.9 times their measured conductivities, but CuI at 4 times. The force constants were fitted to the forces in 128 randomly displaced supercells, with Born charges found by perturbation theory with r²SCAN.", "By direction, the solution came to 1.86 W/(m K) in the plane of a and b, and 1.90 along c.", "The heat capacity is 3.91 MJ/(m³ K). In displacements as large as classical thermal motion's, the cubic forces are 21% of the harmonic ones. The strongest bonds set that figure, which says little of a loosely held atom. Over all the modes, most of which carry little heat, the phonons' widths are on average 29.8% of their frequencies, and would be 9.7% without four-phonon scattering. Four-phonon collisions make 20% of the scattering of those that carry the heat.", "Half of the heat is carried by phonons below 60 cm⁻¹, and nine tenths below 559, in a spectrum that reaches 766. Half is carried by free paths of over 6.8 nm, in modes that hold 0.47% of the heat capacity. Half is carried by phonons that are faster than 3.1 km/s, and half by those that live longer than 2.0 ps. These medians follow whichever modes still carry the heat, so more scattering can raise them.", "By frequency, in steps of 100 cm⁻¹ from zero, the shares of the heat are 73, 6, 2, 4, 2, 6 and 6%, with 1% above 700. By branch, counted from the lowest at each wavevector, the first 6 carry 23, 33, 22, 0, 0 and 0%, and the other 24 together 21%.", "These are the 8 modes with the largest shares of the heat on this mesh of 882 wavevectors, each with its number of equivalent wavevectors, its frequency, speed and lifetime, and their joint share: branch 2 at q = (1/7, 0, 0), ×4, 23 cm⁻¹, 3.2 km/s, 26 ps, 7.6%; branch 1 at q = (1/7, 0, 0), ×4, 20 cm⁻¹, 3.7 km/s, 15 ps, 5.8%; branch 3 at q = (1/7, 0, 1/9), ×8, 60 cm⁻¹, 5.2 km/s, 3.1 ps, 4.6%; branch 2 at q = (1/7, 1/7, 0), ×4, 33 cm⁻¹, 3.1 km/s, 15 ps, 3.7%; branch 3 at q = (1/7, 0, 0), ×4, 36 cm⁻¹, 5.1 km/s, 4.2 ps, 3.1%; branch 2 at q = (0, 0, 1/9), ×2, 27 cm⁻¹, 3.2 km/s, 16 ps, 2.8%; branch 1 at q = (0, 0, 1/9), ×2, 27 cm⁻¹, 3.2 km/s, 16 ps, 2.8%; branch 2 at q = (1/7, 0, 1/9), ×8, 36 cm⁻¹, 3.2 km/s, 4.6 ps, 2.6%. The modes nearest Γ also stand for the longer waves that the mesh misses, so their shares, and those of the lowest frequencies, depend on the mesh. The four-phonon rates are sampled at random, so the lifetime and share of a mode that is scattered mostly that way can be far off.", "It would be 20% higher without four-phonon scattering, the same with one isotope of each element, and the same by relaxation times, which treat every collision as resisting the flow. Tunnelling between modes gives 39% of it, or 0.73 W/(m K), which is left out of the shares of the heat above. Our own correction for the longest sound waves, which phono3py's mesh samples poorly, gives 10% of the conductivity. In grains of 100 nm, whose walls scatter every phonon, it is 1.70 W/(m K), or 91% as much. That includes 0.73 W/(m K) of tunnelling, which was calculated again with the walls' scattering added to the modes' widths. Of the heat in those grains, tunnelling aside, half is carried below 68 cm⁻¹ and nine tenths below 577, and the lowest three branches carry 75%. With tunnelling, the conductivity within such a grain is 1.67 W/(m K) along a, 1.67 along b and 1.75 along c. Tunnelling isn't calculated again for the mean values without four-phonon scattering and with one isotope of each element, but is held at 0.73 W/(m K).", "By the fitted force constants, the lowest optical mode at Γ is 180 cm⁻¹, moving the atoms mostly along c, with 57% of its kinetic energy on O (56% on O2) and 41% on Li; and the lowest mode of the waves that double the cell, at q = (1/2, 1/2, 0), is 78 cm⁻¹, moving the atoms mostly perpendicular to c, with 75% of its kinetic energy on U and 20% on O (14% on O2). A mode can be low because its atoms are heavy, so these shares needn't show which atom is held most loosely.", "At 600 K its phonons are strongly damped. Heat then also shifts their frequencies, which is left out, and can change the value by a third or more.", "A separate calculation of its harmonic spectrum, by frozen waves, found no imaginary mode at its own wavevectors.", "The remaining notes are on the crystal's structure and ground state.", "Learned potentials relaxed some other structures of this formula and put them higher, and DFT didn't calculate them, so one may still be lower."]}, "run_times": {"this_property": ["Drawing of randomly displaced supercells: 1 s on 4 vCPUs (AMD EPYC).", "r²SCAN single point, 120 runs: from 13 s (30 atoms, 2×2×2 k-mesh) to 43 s (50 atoms, 9 k-points) on 4 vCPUs (AMD EPYC), summing to 56 min.", "r²SCAN single point, 12 runs (50 atoms): from 14 s (12 k-points) to 21 s (16 k-points) on 16 vCPUs, summing to 3.3 min.", "r²SCAN DFPT permittivity and Born charges with their ground state (10 atoms, 160 k-points, 640-point k-mesh for the field's response in a reduced basis, 1,024-point k-mesh for the sum of the electric susceptibility): 3.9 min on 4 vCPUs (Intel Xeon 6975P-C).", "phono3py and FourPhonon, phonon Boltzmann transport with three-phonon scattering and randomly sampled four-phonon processes, after a fit of force constants to given forces (10 atoms, 882 three-phonon q-points): 3.4 min on 16 vCPUs (Intel Xeon).", "Together these used 5.8 vCPU-hours."]}}